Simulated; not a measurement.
{"formula": "Cs3Sm3ZrS8", "space_group": "R-3m", "property": "band gap", "method": {"name": "HSE06, without phonons or spin–orbit coupling", "program": "our DFT code", "known_error": "In our tests on six semiconductors with 4f electrons in the core, HSE06's gap was narrower than the measured one, mostly an edge of absorption, by 0.35 eV on average and by up to 0.6."}, "notes": ["Real 4f levels can lie within the gap, and absorb light below it.", "The remaining notes are on the crystal's structure and ground state.", "Sm is calculated as trivalent, with its 4f electrons held in the core, so their moment and levels are left out. Its PAW file is pslibrary's, regenerated with an added f projector that was set by agreement with VASP.", "Sm's empty 4f level may really lie below the conduction band, and narrow the gap."], "values": {"band_gap_eV": 2.65, "gap_type": "direct", "valence_top_at": "Γ", "conduction_bottom_at": "Γ", "least_direct_gap_eV": 2.65}, "structure": {"cell": {"a": 8.066, "c": 24.484}, "sites": [["Cs", "9d", 0.5, 0, 0.5], ["Sm", "9e", 0.5, 0, 0], ["Zr", "3a", 0, 0, 0], ["S", "6c", 0, 0, 0.2713], ["S", "18h", 0.1556, 0.8444, 0.0592]], "relaxed_in": "r²SCAN+rVV10", "starting_structure": "a calculated one from the Alexandria database"}, "ground_state": {"method": "r²SCAN+rVV10", "program": "our DFT code", "energy_above_hull_meV_per_atom": 18, "band_gap_eV": 2.07, "magnetic_order_without_4f_moments": "none"}, "run_times": {"this_property": ["Our DFT code, HSE06 single point with band energies (15 atoms, 25 k-points, bands at 3 k-points): 2.3 min on 16 vCPUs (Intel Xeon)."]}}